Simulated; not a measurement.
{"material": "A free film of rutile (P4₂/mnm) TiO2 with (100) faces, 6 layers of cations thick, with its lattice free, bare", "series": ["A free film of rutile (P4₂/mnm) TiO2 with (100) faces, 6 layers of cations thick, bare. What changes is the strain.", "A free film of a compound in the phase rutile (P4₂/mnm) with (100) faces, 6 layers of cations thick, with its lattice free, bare. What changes is the compound."], "method": "Plane-wave PAW DFT in VASP 6.6.1, with static nuclei and a 600 eV cutoff, on a neutral periodic film of Ti6O12 with 14 Å of vacuum and a dipole correction. It was cut from the crystal's r²SCAN+rVV10 structure (indexed on a cell of 4.584, 4.584 and 2.951 Å at 90.0°, 90.0° and 90.0°), with a face of 2.951 × 4.584 Å at 90.0°. Energies are on a 3×2 k-mesh that is shifted off Γ. Levels are on a 4×4 one with Γ, which can miss a band's edge, and so are HSE06's energies, as differences from r²SCAN+rVV10's. One-shot HSE06 is HSE06's energy and levels on r²SCAN+rVV10's orbitals, without self-consistency. There is no vibrational energy, substrate or electrode. It began as the film that was found at that lattice with the help of the learned potential PET-MAD, whose search is in its own record, and r²SCAN+rVV10 then relaxed its atoms and its face's cell, with steps from PET-MAD. Areas are those before that, and its bonds are compared with the crystal's with that strain undone. Every atom was free, with no symmetry. The other functionals' values are single points on that structure and on its crystal's. By our own marks, a film keeps its phase if at most a twentieth of its middle layers' bonds break, as few are new, and as vectors they lie within 0.35 Å of the crystal's on average. A bond that moves by over 1.2 Å counts as broken.", "known_errors": ["r²SCAN+rVV10's bare surface energies, as means over Wulff shapes, against 17 measured on oxides, nearly all by calorimetry on powders: 28% off on average (our mark is 25%), and 7 are too large in size; the changes between them are 79% off (mark 50%), and 37 of 49 go the right way. This missed our marks. The measurements disagree too: monoclinic ZrO2 has 3.45 J/m² by its heat of solution (Radha et al., 2009), and 1.93 by that of adsorbing water (Drazin and Castro, 2015).", "r²SCAN+rVV10's shifts of the outer atoms, against 18 from diffraction on TiO2, Al2O3, MgO and ZnO: 64% off on average (our mark is 40%), and 12 are too large in size; 16 of 18 have the right sign. This missed our marks.", "The crystals' ionisation energies in HSE06, one-shot or self-consistent, against 9 from photoemission on oxides and GaN: 7% off on average (our mark is 10%), and 3 are too large in size; the changes between them are 71% off (mark 50%), and 24 of 27 go the right way. This missed our marks.", "A search with twice the effort, from another seed, found a lower form, by over 0.02 J/m², in 0 of 40 bare films that keep their phase. The largest gain was 0.00 J/m², or 0% of their mean surface energy.", "The records give the forms so found, but a film with no such start may have missed as much.", "In PBEsol, Quantum ESPRESSO's energies for each area differ from VASP's by 1.1% on average, in 82 of our bare films.", "On average over the 83 of our bare TiO2 films that had both, one-shot HSE06 differs from self-consistent HSE06 by 1.2% in the energy for each area, -0.04 eV (-0.4%) in the ionisation energy and +0.40 eV (+10.1%) in the gap.", "All these functionals put the anatase, brookite and α-PbO₂-type crystals under rutile, but calorimetry has the first two 27 and 7 meV per cation over it (Ranade et al., 2002), so comparisons of TiO2's phases are biased against rutile."], "thickness_at_the_crystal's_density_nm": 1.38, "r²SCAN+rVV10_phase": "Of the 18 bonds that its middle has as cut, it has broken 0, and it has made 0 new. As vectors they lie 0.11 Å from the crystal's. The coordination there is 5.8. So it keeps its phase.", "energies": {"about": "The film's energy over that of its crystal, for the area of its two faces, so it's their mean.", "surface_energy_J_per_m2": {"r²SCAN+rVV10": 1.141, "r²SCAN": 0.888, "PBEsol": 0.776, "LDA": 1.045, "one-shot HSE06": 0.713, "HSE06": 0.726, "spread_as_percent_of_the_main_value": 38}, "the_compound's_usual_phase": "rutile (P4₂/mnm)", "the_film's_energy_over_that_phase's_crystal_meV_per_cation": {"r²SCAN+rVV10": 321.1, "r²SCAN": 249.9, "PBEsol": 218.3, "LDA": 293.9, "one-shot HSE06": 200.6, "HSE06": 204.3}}, "r²SCAN+rVV10_stress": {"principal_strains_percent": [2.27, -0.75], "energy_gained_by_freeing_the_lattice_meV_per_cation": 6.3}, "levels_eV": {"the_top's_vacuum_over_the_bottom's": {"r²SCAN+rVV10": 0.01, "r²SCAN": 0.01, "PBEsol": 0.01, "LDA": 0.01, "HSE06": 0.01}, "about_the_edges": "Against the vacuum beside each face. The film's own edges are its last filled and first empty levels, wherever in the film they lie. The crystal's edges are those of the bulk, placed by the mean potential at the middle layers' cations, so they leave out surface states and confinement.", "the_film's_own_edges": {"r²SCAN+rVV10": {"top": {"ionisation_energy": 7.99, "electron_affinity": 5.4}, "bottom": {"ionisation_energy": 7.98, "electron_affinity": 5.39}, "gap": 2.59}, "one-shot HSE06": {"top": {"ionisation_energy": 8.68, "electron_affinity": 4.5}, "bottom": {"ionisation_energy": 8.67, "electron_affinity": 4.49}, "gap": 4.18}, "HSE06": {"top": {"ionisation_energy": 8.75, "electron_affinity": 4.98}, "bottom": {"ionisation_energy": 8.75, "electron_affinity": 4.98}, "gap": 3.77}}, "the_crystal's_edges": {"r²SCAN+rVV10": {"top": {"ionisation_energy": 7.74, "electron_affinity": 5.54}, "bottom": {"ionisation_energy": 7.74, "electron_affinity": 5.53}, "gap": 2.2}, "one-shot HSE06": {"top": {"ionisation_energy": 8.43, "electron_affinity": 4.62}, "bottom": {"ionisation_energy": 8.42, "electron_affinity": 4.61}, "gap": 3.81}, "HSE06": {"top": {"ionisation_energy": 8.5, "electron_affinity": 5.12}, "bottom": {"ionisation_energy": 8.5, "electron_affinity": 5.12}, "gap": 3.38}}}, "r²SCAN+rVV10_structure": {"about": "Coordinations are Hoppe's effective ones, with their weighted bond lengths. An anion's charge is Bader's, with its hydrogens'. A face's anions are those down to 1.2 Å under its outer layer of cations.", "space_group_within_0.05_A": "Pmn2_1", "its_cut_leaves_two_like_faces": true, "the_crystal": {"coordination": 6.0, "bond_A": 1.954, "bader_charge_e": 2.37, "anions": ["4 O on 3 cations at 1.95 Å, -1.18 e"]}, "layers_of_cations_from_the_top": {"coordination": [4.5, 5.6, 5.8, 5.8, 5.6, 4.5], "bond_A": [1.88, 1.936, 1.947, 1.947, 1.936, 1.88], "bader_charge_e": [2.27, 2.35, 2.35, 2.35, 2.35, 2.27]}, "spacings_between_them_A": [2.214, 2.318, 2.24, 2.318, 2.214], "their_changes_from_the_crystal's_percent": [-3.4, 1.1, -2.3, 1.1, -3.4], "each_face's_anions_and_any_foreign_ones_inside": {"top": ["1 O on 2 cations at 1.83 Å, -1.06 e", "1 O on 3 cations at 1.98 Å, -1.20 e"], "bottom": ["1 O on 2 cations at 1.83 Å, -1.06 e", "1 O on 3 cations at 1.98 Å, -1.20 e"]}, "cell_A": [[2.929, 0.001, 0.0], [0.002, 4.688, 0.0], [0.0, 0.0, 27.3]], "fractional_positions": {"O": "0.0007 0.3647 0.7434; 0.0007 0.7185 0.6775; 0.5004 0.1974 0.6582; 0.5007 0.8071 0.5922; 0.0007 0.3094 0.5750; 0.0008 0.6888 0.5083; 0.5008 0.1888 0.4917; 0.5006 0.8092 0.4250; 0.0006 0.3069 0.4077; 0.0003 0.6972 0.3418; 0.5007 0.2183 0.3225; 0.5006 0.8638 0.2566", "Ti": "0.5004 0.4647 0.7070; 0.0003 0.9743 0.6259; 0.4994 0.4770 0.5410; 0.9993 0.9770 0.4589; 0.5003 0.4740 0.3740; 0.0004 0.9644 0.2929"}}, "run_times": ["a crystal's r²SCAN+rVV10 relaxation in VASP, with steps from PET-MAD (6 atoms): 218 s on 8 vCPUs (AMD EPYC).", "a search of the faces with the learned potential PET-MAD, 2 runs (18 atoms): 155 to 382 s each on 16 vCPUs (AMD EPYC, Intel Xeon).", "a film's r²SCAN+rVV10 relaxation in VASP, with steps from PET-MAD, 2 runs (18 atoms): 491 to 929 s each on 8 vCPUs (AMD EPYC, Intel Xeon).", "a film's single points in VASP, in r²SCAN+rVV10, r²SCAN, PBEsol and the LDA, with Bader's charges by critic2 (18 atoms): 318 s on 8 vCPUs (Intel Xeon).", "a film's one-shot HSE06 single point in VASP, after one in r²SCAN+rVV10 (18 atoms): 337 s on 16 vCPUs (AMD EPYC).", "a film's HSE06 single point in VASP, after one in r²SCAN+rVV10 (18 atoms): 2,366 s on 32 vCPUs (Intel Xeon).", "a crystal's single points in VASP, in r²SCAN+rVV10, r²SCAN, PBEsol and the LDA, with Bader's charges by critic2, 2 runs (6 atoms): 78 to 170 s each on 8 vCPUs (AMD EPYC, Intel Xeon).", "a crystal's one-shot HSE06 single point in VASP, after one in r²SCAN+rVV10, 2 runs (6 atoms): 182 to 351 s each on 8 vCPUs (AMD EPYC).", "a crystal's HSE06 single point in VASP, after one in r²SCAN+rVV10 (6 atoms): 1,736 s on 16 vCPUs (AMD EPYC).", "a crystal's HSE06 single point in VASP, after one in r²SCAN+rVV10 (6 atoms): 2,179 s on 32 vCPUs (AMD EPYC)."]}